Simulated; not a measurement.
{"material": "AgTaO₃/BaSn₀.₂₅Ge₀.₇₅O₃ on BaSn₀.₂₅Ge₀.₇₅O₃(001)", "family": "junctions of perovskite oxides", "design": {"substrate": "BaSn0.25Ge0.75O3", "face": "001", "first": "AgTaO3", "second": "BaSn0.25Ge0.75O3"}, "junction": "AgTaO₃/BaSn₀.₂₅Ge₀.₇₅O₃ on BaSn₀.₂₅Ge₀.₇₅O₃(001)", "structure": "perovskite", "substrate": "BaSn₀.₂₅Ge₀.₇₅O₃", "face": "(001)", "method": {"program": "dft", "version": "0.2.0 for most permittivities and relaxations of superlattices", "settings": "PAW at 520 eV. Each layer is relaxed in r²SCAN as a strained bulk crystal. Its band edges are those of a dielectric-dependent hybrid, which is PBE0 with its share of exact exchange set once to the inverse of the layer's electronic permittivity in r²SCAN. r²SCAN adds the shifts from a finer k-mesh and from spin–orbit coupling. The potentials at the atoms of an r²SCAN superlattice line up the two layers, whose middles are held while the interfaces relax, and the barriers are the mean of its two interfaces'."}, "check_against_measurements": {"summary": "The barrier for holes was compared with five measured junctions (Schafranek et al., 2011; Treske et al., 2015; Baniecki et al., 2017; Kim et al., 2019; Hoffmann et al., 2026), which are too few for a verdict. Two of the five are photoemission values that their authors think 0.3 and 0.4 eV too small, and two more junctions were left out since laboratories disagree. Its mean error was 0.58 eV in a value, more than the measured values' mean size of 0.34 eV, and 0.43 eV in a change between two junctions, which beats predicting no change (0.73 eV) only through one of the five. Two barriers calculated as 1.1 eV were measured as 0.16 and 0.30 eV, and one calculated as −0.54 eV as 0.15 eV. HSE06, which hadn't been chosen beforehand, did better on the same five, with 0.37 eV in a value and 0.16 eV in a change. The barrier for electrons did worse than predicting no change, with a mean error of 1.2 eV on six junctions, whose values were derived from valence offsets and gaps, or from tunnelling fits that their authors call underestimates (Kim et al., 2017 and 2019; Cho et al., 2021). Alloys and the gaps are unchecked.", "properties": {"barrier for holes": {"bar": "missed, with too few cases, an error in a change of 0.43 eV, against a bar of 0.35 and 0.73 for predicting no change, and an error in a value of 0.58 eV, against a bar of 0.17", "least_change_taken_as_resolved": "0.75 eV"}}, "failed": {"barrier for electrons": "an error in a change of 0.83 eV, against a bar of 0.13 and 0.27 for predicting no change"}}, "warnings": "An alloy is one small ordered cell, the interfaces are undoped, and the atoms don't vibrate. Whether a layer could be grown, or would relax its strain, separate or take another structure, is untested. Each bulk layer keeps a centre of inversion, so a ferroelectric is calculated unpolarised. The superlattice's free planes can polarise. In five junctions with a titanate, barring their moves in the plane changed the r²SCAN line-up by up to 0.05 eV. Relaxed in the DFT code's r²SCAN, eleven alloys' lattice constants lay from 0.1% below to 0.8% above the interpolated ones, so an alloy's strains can be out by that much. Two B cations in equal amounts are in rock-salt order, whose gap may be far from a random alloy's. The layers share an AO plane at one interface and a BO₂ plane at the other, and the barriers are the mean of the two. Those planes leave no charge even where the cations' valences differ, so any electron gas is left out.", "definitions": "The barrier for electrons is the second layer's conduction edge less the first's, and that for holes is the first's valence edge less the second's. Of the four methods, the last is the result, and the only one that the check against measurements speaks of. The substrate only sets the lattice in the plane. Strain is positive under tension, against a lattice that in an alloy is interpolated linearly between calculated ones.", "barriers_from_the_first_layer_into_the_second_eV": {"r²SCAN": {"electrons": -1.981, "holes": 0.073}, "HSE06": {"electrons": -2.133, "holes": 0.135}, "dielectric-dependent hybrid": {"electrons": -2.148, "holes": 0.225}, "that hybrid with spin–orbit coupling": {"electrons": -2.129, "holes": 0.313}}, "calculated_alignment": "staggered (type II)", "layers": [{"material": "AgTaO₃", "is_an_ordered_model_of_an_alloy": false, "strains_along_the_cell_vectors_in_the_plane_percent": [1.12, 1.12], "principal_strains_in_the_plane_percent": [1.12, 1.12], "strain_along_the_growth_percent": -0.76, "mean_bonds_A": {"Ta–O": 1.996}, "mean_B_O_B_angles_degrees": {"in the plane": 165.2, "across the plane": 158.5}, "electronic_permittivity_r2scan": 5.93, "share_of_exact_exchange": 0.169, "orbitals_of_the_edges_r2scan": {"valence": {"O 2p": 0.594, "Ag 4d": 0.406}, "conduction": {"Ta 5d": 0.999}}, "gap_eV": {"r²SCAN": 2.254, "HSE06": 3.321, "dielectric-dependent hybrid": 3.357, "that hybrid with spin–orbit coupling": 3.252}, "structure_before_relaxing_A": {"symbols": ["O", "O", "O", "O", "O", "O", "O", "O", "O", "O", "O", "O", "Ta", "Ta", "Ta", "Ta", "Ag", "Ag", "Ag", "Ag"], "cell": [[5.616, 0.0, 0.0], [0.0, 5.616, 0.0], [0.0, 0.0, 7.80186]], "positions": [[1.2636, 1.5444, -0.19506], [4.0716, 1.2636, 0.19506], [1.5444, 4.3524, -0.19506], [4.3524, 4.0716, 0.19506], [0.280781, 0.0, 1.950465], [2.527219, 2.808, 1.950465], [1.2636, 1.5444, 4.09599], [4.0716, 1.2636, 3.70587], [1.5444, 4.3524, 4.09599], [4.3524, 4.0716, 3.70587], [-0.280781, 0.0, 5.851395], [3.088781, 2.808, 5.851395], [0.0, 0.0, 0.0], [2.808, 2.808, 0.0], [0.0, 0.0, 3.90093], [2.808, 2.808, 3.90093], [2.808, 0.0, 1.950465], [0.0, 2.808, 1.950465], [2.808, 0.0, 5.851395], [0.0, 2.808, 5.851395]]}, "structure_after_relaxing_A": {"symbols": ["O", "O", "O", "O", "O", "O", "O", "O", "O", "O", "O", "O", "Ta", "Ta", "Ta", "Ta", "Ag", "Ag", "Ag", "Ag"], "cell": [[5.616, 0.0, 0.0], [0.0, 5.616, 0.0], [0.0, 0.0, 7.793946]], "positions": [[1.402923, 1.40505, 7.53647], [4.210923, 1.40295, 0.257475], [1.405077, 4.21305, 7.53647], [4.213077, 4.21095, 0.257475], [0.370315, 0.000298, 1.948486], [2.437685, 2.808298, 1.948486], [1.402923, 1.40505, 4.154448], [4.210923, 1.40295, 3.639497], [1.405077, 4.21305, 4.154448], [4.213077, 4.21095, 3.639497], [5.245685, -0.000298, 5.845459], [3.178315, 2.807702, 5.845459], [0.0, -0.0, 0.0], [2.808, 2.808, 0.0], [0.0, -0.0, 3.896973], [2.808, 2.808, 3.896973], [2.824563, -0.000407, 1.948486], [-0.016563, 2.807593, 1.948486], [2.791437, 0.000407, 5.845459], [0.016563, 2.808407, 5.845459]]}}, {"material": "BaSn₀.₂₅Ge₀.₇₅O₃", "is_an_ordered_model_of_an_alloy": true, "strains_along_the_cell_vectors_in_the_plane_percent": [0.0, 0.0], "principal_strains_in_the_plane_percent": [0.0, 0.0], "strain_along_the_growth_percent": 0.08, "mean_bonds_A": {"Sn–O": 2.074, "Ge–O": 1.957}, "mean_B_O_B_angles_degrees": {"in the plane": 180.0, "across the plane": 180.0}, "electronic_permittivity_r2scan": 5.29, "share_of_exact_exchange": 0.189, "orbitals_of_the_edges_r2scan": {"valence": {"O 2p": 1.0}, "conduction": {"O 2s": 0.239, "O 2p": 0.025, "Sn 5s": 0.221, "Ge 4s": 0.498, "Ba 6s": 0.013}}, "gap_eV": {"r²SCAN": 0.346, "HSE06": 1.323, "dielectric-dependent hybrid": 1.434, "that hybrid with spin–orbit coupling": 1.436}, "structure_before_relaxing_A": {"symbols": ["O", "O", "O", "O", "O", "O", "O", "O", "O", "O", "O", "O", "Sn", "Ge", "Ge", "Ge", "Ba", "Ba", "Ba", "Ba"], "cell": [[5.616, 0.0, 0.0], [0.0, 5.616, 0.0], [0.0, 0.0, 7.943]], "positions": [[1.2636, 1.5444, -0.198556], [4.0716, 1.2636, 0.198556], [1.5444, 4.3524, -0.198556], [4.3524, 4.0716, 0.198556], [0.280827, 0.0, 1.98575], [2.527173, 2.808, 1.98575], [1.2636, 1.5444, 4.170056], [4.0716, 1.2636, 3.772944], [1.5444, 4.3524, 4.170056], [4.3524, 4.0716, 3.772944], [-0.280827, 0.0, 5.95725], [3.088827, 2.808, 5.95725], [0.0, 0.0, 0.0], [2.808, 2.808, 0.0], [0.0, 0.0, 3.9715], [2.808, 2.808, 3.9715], [2.808, 0.0, 1.98575], [0.0, 2.808, 1.98575], [2.808, 0.0, 5.95725], [0.0, 2.808, 5.95725]]}, "structure_after_relaxing_A": {"symbols": ["O", "O", "O", "O", "O", "O", "O", "O", "O", "O", "O", "O", "Sn", "Ge", "Ge", "Ge", "Ba", "Ba", "Ba", "Ba"], "cell": [[5.616, 0.0, 0.0], [0.0, 5.616, 0.0], [3.5e-05, -4e-06, 7.949618]], "positions": [[1.469284, 1.468893, 7.949518], [4.147088, 1.469287, -3.4e-05], [1.468947, 4.146709, 7.949653], [4.146751, 4.147103, 0.0001], [1.4e-05, 8.7e-05, 2.06615], [2.807969, 2.807883, 2.065176], [1.39496, 1.394914, 3.974898], [4.222247, 1.393757, 3.974865], [1.393787, 4.22224, 3.974753], [4.221075, 4.221082, 3.974721], [5.616021, -9.1e-05, 5.883469], [2.808066, 2.808113, 5.884443], [-0.0, 0.0, 0.0], [2.808, 2.808, 0.0], [1.7e-05, -2e-06, 3.974809], [2.808017, 2.807998, 3.974809], [2.807997, -1e-06, 2.040778], [3.5e-05, 2.807993, 2.0408], [2.808038, -2e-06, 5.90884], [-0.0, 2.808003, 5.908818]]}}], "superlattice": {"thicknesses_A": {"AgTaO₃": 21.4, "BaSn₀.₂₅Ge₀.₇₅O₃": 25.8}, "atoms_held": [1, 3, 6, 8, 11, 14, 17, 20, 23, 26, 29, 31, 34, 36, 39, 42, 45, 48, 51, 53, 56, 59, 63, 66, 70, 73, 76, 79, 82, 85, 89, 92, 95, 98, 102, 105, 108, 111, 115, 118], "structure_before_relaxing_A": {"symbols": ["O", "O", "O", "O", "O", "O", "O", "O", "O", "O", "O", "O", "O", "O", "O", "O", "O", "O", "O", "O", "O", "O", "O", "O", "O", "O", "O", "O", "O", "O", "O", "O", "O", "Ta", "Ta", "Ta", "Ta", "Ta", "Ta", "Ta", "Ta", "Ta", "Ta", "Ta", "Ag", "Ag", "Ag", "Ag", "Ag", "Ag", "Ag", "Ag", "Ag", "Ag", "Ag", "O", "O", "O", "O", "O", "O", "O", "O", "O", "O", "O", "O", "O", "O", "O", "O", "O", "O", "O", "O", "O", "O", "O", "O", "O", "O", "O", "O", "O", "O", "O", "O", "O", "O", "O", "O", "O", "O", "O", "Sn", "Sn", "Sn", "Ge", "Ge", "Ge", "Ge", "Ge", "Ge", "Ge", "Ge", "Ge", "Ge", "Ba", "Ba", "Ba", "Ba", "Ba", "Ba", "Ba", "Ba", "Ba", "Ba", "Ba", "Ba", "Ba"], "cell": [[5.616, 0.0, 0.0], [0.0, 5.616, 0.0], [0.000114, -1.3e-05, 47.26961]], "positions": [[1.403037, 1.405037, 47.012134], [1.402923, 1.40505, 7.53647], [1.402923, 1.40505, 15.330416], [4.210923, 1.40295, 8.051421], [4.210923, 1.40295, 15.845367], [1.405191, 4.213037, 47.012134], [1.405077, 4.21305, 7.53647], [1.405077, 4.21305, 15.330416], [4.213077, 4.21095, 8.051421], [4.213077, 4.21095, 15.845367], [0.370315, 0.000298, 1.948486], [0.370315, 0.000298, 9.742432], [0.370315, 0.000298, 17.536378], [2.437685, 2.808298, 1.948486], [2.437685, 2.808298, 9.742432], [2.437685, 2.808298, 17.536378], [1.402923, 1.40505, 4.154448], [1.402923, 1.40505, 11.948394], [1.402923, 1.40505, 19.74234], [4.210923, 1.40295, 3.639497], [4.210923, 1.40295, 11.433443], [4.210923, 1.40295, 19.227389], [1.405077, 4.21305, 4.154448], [1.405077, 4.21305, 11.948394], [1.405077, 4.21305, 19.74234], [4.213077, 4.21095, 3.639497], [4.213077, 4.21095, 11.433443], [4.213077, 4.21095, 19.227389], [5.245685, 5.615702, 5.845459], [5.245685, 5.615702, 13.639405], [3.178315, 2.807702, 5.845459], [3.178315, 2.807702, 13.639405], [3.178315, 2.807702, 21.433351], [-0.0, -0.0, 0.0], [5.616, -0.0, 7.793946], [5.616, -0.0, 15.587892], [2.808, 2.808, 7.793946], [2.808, 2.808, 15.587892], [5.616, -0.0, 3.896973], [5.616, -0.0, 11.690919], [5.616, -0.0, 19.484865], [2.808, 2.808, 3.896973], [2.808, 2.808, 11.690919], [2.808, 2.808, 19.484865], [2.824563, 5.615593, 1.948486], [2.824563, 5.615593, 9.742432], [2.824563, 5.615593, 17.536378], [5.599437, 2.807593, 1.948486], [5.599437, 2.807593, 9.742432], [5.599437, 2.807593, 17.536378], [2.791437, 0.000407, 5.845459], [2.791437, 0.000407, 13.639405], [0.016563, 2.808407, 5.845459], [0.016563, 2.808407, 13.639405], [0.016563, 2.808407, 21.433351], [1.469258, 1.468896, 23.420656], [1.469293, 1.468892, 31.370274], [1.469328, 1.468888, 39.319892], [4.147097, 1.469286, 23.420722], [4.147132, 1.469282, 31.37034], [4.147167, 1.469278, 39.319958], [4.147202, 1.469274, 47.269576], [1.468921, 4.146712, 23.420791], [1.468956, 4.146708, 31.370409], [1.468991, 4.146704, 39.320027], [4.14676, 4.147102, 23.420856], [4.146795, 4.147098, 31.370474], [4.14683, 4.147094, 39.320092], [4.146751, 4.147103, 0.0001], [5.616023, 8.6e-05, 25.486906], [5.616058, 8.2e-05, 33.436524], [5.616093, 7.8e-05, 41.386142], [2.807978, 2.807882, 25.485932], [2.808013, 2.807878, 33.43555], [2.808048, 2.807874, 41.385168], [1.394969, 1.394913, 27.395654], [1.395004, 1.394909, 35.345272], [1.395039, 1.394905, 43.29489], [4.222256, 1.393756, 27.395621], [4.222291, 1.393752, 35.345239], [4.222326, 1.393748, 43.294857], [1.393796, 4.222239, 27.395509], [1.393831, 4.222235, 35.345127], [1.393866, 4.222231, 43.294745], [4.221084, 4.221081, 27.395477], [4.221119, 4.221077, 35.345095], [4.221154, 4.221073, 43.294713], [5.615995, 5.615912, 21.354607], [5.61603, 5.615908, 29.304225], [5.616065, 5.615904, 37.253843], [5.6161, 5.6159, 45.203461], [2.808075, 2.808112, 29.305199], [2.80811, 2.808108, 37.254817], [2.808145, 2.808104, 45.204435], [5.616009, -1e-06, 23.420756], [5.616044, -5e-06, 31.370374], [5.616079, -9e-06, 39.319992], [2.808009, 2.807999, 23.420756], [2.808044, 2.807995, 31.370374], [2.808079, 2.807991, 39.319992], [2.808, 2.808, -0.0], [5.616026, -3e-06, 27.395565], [5.616061, -7e-06, 35.345183], [5.616096, -1.1e-05, 43.294801], [2.808026, 2.807997, 27.395565], [2.808061, 2.807993, 35.345183], [2.808096, 2.807989, 43.294801], [2.808006, -2e-06, 25.461534], [2.808041, -6e-06, 33.411152], [2.808076, -1e-05, 41.36077], [5.616044, 2.807992, 25.461556], [5.616079, 2.807988, 33.411174], [0.000114, 2.807984, 41.360792], [2.808012, 1e-06, 21.379978], [2.808047, -3e-06, 29.329596], [2.808082, -7e-06, 37.279214], [2.808117, -1.1e-05, 45.228832], [5.616009, 2.808002, 29.329574], [5.616044, 2.807998, 37.279192], [5.616079, 2.807994, 45.22881]]}, "structure_after_relaxing_A": {"symbols": ["O", "O", "O", "O", "O", "O", "O", "O", "O", "O", "O", "O", "O", "O", "O", "O", "O", "O", "O", "O", "O", "O", "O", "O", "O", "O", "O", "O", "O", "O", "O", "O", "O", "Ta", "Ta", "Ta", "Ta", "Ta", "Ta", "Ta", "Ta", "Ta", "Ta", "Ta", "Ag", "Ag", "Ag", "Ag", "Ag", "Ag", "Ag", "Ag", "Ag", "Ag", "Ag", "O", "O", "O", "O", "O", "O", "O", "O", "O", "O", "O", "O", "O", "O", "O", "O", "O", "O", "O", "O", "O", "O", "O", "O", "O", "O", "O", "O", "O", "O", "O", "O", "O", "O", "O", "O", "O", "O", "O", "Sn", "Sn", "Sn", "Ge", "Ge", "Ge", "Ge", "Ge", "Ge", "Ge", "Ge", "Ge", "Ge", "Ba", "Ba", "Ba", "Ba", "Ba", "Ba", "Ba", "Ba", "Ba", "Ba", "Ba", "Ba", "Ba"], "cell": [[5.616, 0.0, 0.0], [0.0, 5.616, 0.0], [0.000114, -1.3e-05, 47.26961]], "positions": [[1.414862, 1.447117, 47.181673], [1.402923, 1.40505, 7.53647], [1.27998, 1.529286, 15.359708], [4.210923, 1.40295, 8.051421], [4.078412, 1.261243, 15.818682], [1.413207, 4.217341, 47.178846], [1.405077, 4.21305, 7.53647], [1.54024, 4.339634, 15.350344], [4.213077, 4.21095, 8.051421], [4.365787, 4.065962, 15.811912], [0.172255, 0.033652, 1.956081], [0.370315, 0.000298, 9.742432], [0.288068, 0.045089, 17.517449], [2.631464, 2.8516, 1.872442], [2.437685, 2.808298, 9.742432], [2.535326, 2.872885, 17.530199], [1.249997, 1.562937, 4.053962], [1.402923, 1.40505, 11.948394], [1.443654, 1.392705, 19.594283], [4.044988, 1.227061, 3.697666], [4.210923, 1.40295, 11.433443], [4.231293, 1.471786, 19.35519], [1.558295, 4.367916, 4.057878], [1.405077, 4.21305, 11.948394], [1.345124, 4.198902, 19.63078], [4.393267, 4.047309, 3.698812], [4.213077, 4.21095, 11.433443], [4.126512, 4.327013, 19.354722], [5.270174, 5.601499, 5.849954], [5.245685, 5.615702, 13.639405], [3.119752, 2.79566, 5.82788], [3.178315, 2.807702, 13.639405], [2.929206, 2.827607, 21.476178], [0.022346, 0.022464, 0.063639], [5.616, 0.0, 7.793946], [5.627702, -0.109782, 15.563177], [2.808, 2.808, 7.793946], [2.811379, 2.699226, 15.591995], [5.709816, 0.008721, 3.943155], [5.616, 0.0, 11.690919], [5.619269, -0.003163, 19.452774], [2.925967, 2.790968, 3.814676], [2.808, 2.808, 11.690919], [2.786147, 2.805964, 19.515861], [2.860935, 5.587379, 1.873296], [2.824563, 5.615593, 9.742432], [2.820474, 5.564211, 17.504929], [5.661248, 2.826165, 1.869739], [5.599437, 2.807593, 9.742432], [5.60747, 2.764791, 17.553846], [2.802733, 0.00862, 5.838085], [2.791437, 0.000407, 13.639405], [0.024735, 2.833136, 5.830537], [0.016563, 2.808407, 13.639405], [-0.000851, 2.820704, 21.693567], [1.469572, 1.486278, 23.430107], [1.469293, 1.468892, 31.370274], [1.466917, 1.473316, 39.333184], [4.136425, 1.468221, 23.506413], [4.147132, 1.469282, 31.37034], [4.147083, 1.474564, 39.335828], [4.182508, 1.451076, 47.2968], [1.472592, 4.168167, 23.423416], [1.468956, 4.146708, 31.370409], [1.467935, 4.153647, 39.332593], [4.146558, 4.175538, 23.497402], [4.146795, 4.147098, 31.370474], [4.14831, 4.154745, 39.334518], [4.182757, 4.219292, 0.0239], [5.635243, 0.009246, 25.525728], [5.616058, 8.2e-05, 33.436524], [5.618143, 0.012921, 41.41486], [2.788817, 2.822603, 25.505015], [2.808013, 2.807878, 33.43555], [2.80366, 2.819646, 41.390446], [1.43676, 1.445448, 27.422887], [1.395004, 1.394909, 35.345272], [1.449183, 1.467839, 43.334313], [4.259476, 1.366435, 27.411022], [4.222291, 1.393752, 35.345239], [4.256086, 1.375454, 43.312815], [1.360087, 4.262681, 27.424993], [1.393831, 4.222235, 35.345127], [1.352628, 4.279302, 43.332047], [4.178728, 4.185717, 27.412149], [4.221119, 4.221077, 35.345095], [4.166547, 4.185112, 43.315893], [5.533906, 5.669071, 21.423617], [5.613835, 5.621609, 29.31317], [5.616065, 5.615904, 37.253843], [5.589214, 5.638585, 45.23346], [2.810709, 2.813227, 29.332024], [2.80811, 2.808108, 37.254817], [2.834764, 2.826996, 45.275171], [5.613614, 0.018609, 23.462863], [5.616044, -5e-06, 31.370374], [5.615364, 0.006048, 39.327104], [2.823386, 2.824148, 23.47204], [2.808044, 2.807995, 31.370374], [2.807668, 2.813863, 39.335821], [2.798626, 2.824477, 0.019097], [5.619633, 0.012011, 27.415095], [5.616061, -7e-06, 35.345183], [5.610678, 0.010344, 43.327883], [2.802603, 2.822271, 27.418178], [2.808061, 2.807993, 35.345183], [2.815166, 2.815292, 43.3117], [2.808893, 0.01346, 25.500889], [2.808041, -6e-06, 33.411152], [2.805119, 0.009636, 41.374716], [5.617228, 2.821377, 25.469781], [5.616079, 2.807988, 33.411174], [0.002238, 2.818626, 41.374641], [2.805657, 0.013905, 21.548263], [2.809483, 0.006133, 29.344746], [2.808082, -7e-06, 37.279214], [2.811824, 0.017308, 45.25814], [5.61414, 2.812839, 29.341448], [5.616044, 2.807998, 37.279192], [5.611091, 2.827833, 45.25731]]}}, "run_times": ["r²SCAN relaxation of a strained layer in the DFT code, 4 runs (20 atoms): 33 to 65 s each on 16 vCPUs (AMD EPYC, Intel Xeon).", "r²SCAN bands and permittivity of a strained layer in the DFT code, 2 runs (20 atoms): 121 to 123 s each on 16 vCPUs (AMD EPYC).", "r²SCAN, HSE06, dielectric-dependent hybrid and spin–orbit levels of a strained layer in the DFT code, 2 runs (20 atoms): 134 to 146 s each on 16 vCPUs (AMD EPYC).", "r²SCAN relaxation of the superlattice (120 atoms): 398 s on 16 vCPUs (AMD EPYC)."]}